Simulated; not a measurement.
{"title": "Co-reactant's ligand exchange, on α-cristobalite SiO₂(101) with 4.9 single silanols per nm²: first Hf(NEtMe)₄ binds at O–H and loses NEtMe as HNEtMe; and in this step AcOH replaces the grafted group's NEtMe with OAc, releasing HNEtMe", "sort": "co-reactant's ligand exchange", "process": "Steps of this sort occur in a co-reactant's half-cycle of atomic layer deposition. These molecules and this surface are one of many combinations that were calculated for comparison, and need not be a working process.", "equation": "O–Hf(NEtMe)₃* + AcOH → O–Hf(NEtMe)₂(OAc)* + HNEtMe", "notation": "A star marks what is bound to the surface. The atoms before a grafted atom count the surface's hydrogens that its ligands have taken, and it may be bonded to more. NEtMe is ethylmethylamido.", "surface": "α-cristobalite SiO₂(101) with 4.9 single silanols per nm², carrying the product of O–H* + Hf(NEtMe)₄ → O–Hf(NEtMe)₃* + HNEtMe. Its Hf atom is bonded to one O and one OH of the face's own", "molecules": ["Hf(NEtMe)₄, tetrakis(ethylmethylamido)hafnium (TEMAH)", "AcOH, acetic acid", "HNEtMe, ethylmethylamine"], "series": [{"series": "on α-cristobalite SiO₂(101) with 4.9 single silanols per nm²: first HfL₄ binds at O–H and loses L as HL; and in this step AcOH replaces the grafted group's L with OAc, releasing HL", "what_changes": "the ligand L", "here": "NEtMe"}, {"series": "on α-cristobalite SiO₂(101) with 4.9 single silanols per nm²: first Hf(NEtMe)₄ binds at O–H and loses NEtMe as HNEtMe; and in this step HY replaces the grafted group's NEtMe with Y, releasing HNEtMe", "what_changes": "the molecule HY", "here": "AcOH"}], "method": {"slab": "The slab was cut from the bulk crystal, with two sheets of tetrahedra. Its lowest layers are held at the bulk's places, and their cut bonds are capped with H. Its top was annealed with the learned potential PET-MAD-S 1.6, and r²SCAN+rVV10 then chose among several forms. The cell has r²SCAN+rVV10's own lattice constants. For this record DFT relaxed all but the 40 held atoms of the slab's 148 (HfSi₃₂C₉H₃₉N₃O₆₄), in a periodic cell of 12.86 by 12.86 Å at 99° (1.63 nm²) that is 30 Å high.", "dft": "Plane-wave PAW DFT in our DFT code, with a cutoff of 540 eV (around which the plane waves fade out), the Γ point alone, Gaussian smearing of 0.01 eV and a dipole correction. Each gas is one molecule in a box, at the same cutoff. Structures were converged on r²SCAN+rVV10's own forces, to 0.03 eV/Å unless a doubt says otherwise, by our optimiser, in which a learned potential only chooses the next point. Each energy is then a single point with a search for lower electronic states, magnetic ones included. The values in HSE06-D3(BJ), rev-vdW-DF2, RPBE and ωB97M-V are such single points on r²SCAN+rVV10's structures, and not those methods' own minima or saddles. RPBE has no dispersion term, so can put a state that dispersion binds, as it does a large adsorbed molecule, far too high.", "search": "Paths were searched with the potential PET-MAD (PET-MAD-S 1.6, learned from r²SCAN without spin), with D3(BJ) added. From 6 choices of reacting atoms it relaxed 428 poses with the bonds half made, tried to climb from 55 of them to saddles, and drove the bonds from 40 other starts, and found 64 paths, repeats included. The choices were of these sorts: at the grafted Hf, with the molecule's hydrogen going straight to the NEtMe; at the grafted Hf, with the acid's other oxygen binding. 5 of the lowest paths were then tried in DFT. The record gives one that runs downhill from the gas if there is one, and otherwise the lowest, preferring those without side reactions. Each saddle has a negative curvature in DFT, and was followed down on both sides. A lower path, or another reaction altogether, may exist. Any barrier between the gas and the path's start wasn't searched for in DFT.", "zero_point_terms": "They are harmonic, from the vibrations of 21 atoms at and around the reacting bonds, with all the others held. Each is for r²SCAN+rVV10's own states, and needn't suit a method whose value is between others. None is given for a value whose free molecule isn't wholly among those atoms.", "warnings": "The optimiser's points go through the program's interface for dynamics, which can warn of a trajectory's energy whenever the search jumps to an unrelated structure. A real change of electronic state at a given structure shows against its single point, and is then listed as a doubt."}, "known_errors": ["This sort of step missed our check against measurements. Against 4 measured apparent activation energies, of silanes with silica's OH and of water with Al–CH₃, with zero-point terms added, r²SCAN+rVV10 was off by 0.27 eV on average (31% of their mean size), and too low in 2. On the same structures the error was 0.26 eV (30%) in HSE06-D3(BJ), 0.28 eV (33%) in rev-vdW-DF2, 0.48 eV (56%) in RPBE. Of 5 differences over 0.3 eV between those cases, r²SCAN+rVV10 had the right sign in 3, and was off by 0.45 eV (55%) on average. One reference was measured in supercritical CO₂, and one is our slope through two measured rates. No barrier of a metal precursor, or on a nitride, was checked. As a rough test of energies, one molecule's ligand exchanges in r²SCAN+rVV10 released this share of a whole cycle's measured heat, which includes the film's condensation: 72% for Al₂O₃.", "In 97 random steps of this kind, searched with one potential, a second search with twice the tries found a path more than 0.1 eV lower, or one with no barrier, in 16, where barriers averaged 0.9 eV. Three slower ones hadn't ended, and neither search can find a mechanism that wasn't among its routes.", "On our structures, mostly of non-metals, VASP's single points repeated 133 of r²SCAN+rVV10's barriers to 0.008 eV on average (1% of their mean size), and 159 reaction energies to 0.012 eV (1%). A finer k-mesh moved such values by under 0.01 eV on average (under 1%), and by 0.17 eV at most.", "Energies are electronic ones, extrapolated to no smearing, with no zero-point, thermal or entropy terms and no spin–orbit coupling. They hold for this slab and coverage, and the slab's size wasn't varied for this case."], "doubts": ["Some of these results are doubtful; see the notes after them."], "reacting_bonds": {"site_and_mechanism": "at the grafted Hf, with the acid's other oxygen binding", "bonds_to_form": ["H156–N139", "Hf112–O151"], "bonds_to_break": ["O152–H156"], "bonds_free_to_break_or_stay": ["Hf112–N139"]}, "outcome": "One saddle was found on the path.", "values": [{"quantity": "barrier", "definition": "The energy of the saddle less that of the adsorbed complex. The path itself starts 0.75 eV above the latter, and no barrier between those two was calculated.", "eV": {"r²SCAN+rVV10": 0.77, "HSE06-D3(BJ)": 0.84, "rev-vdW-DF2": 0.78, "RPBE": 0.52, "ωB97M-V": 0.79}, "agreement": "The slab's 4 methods with dispersion span 0.07 eV, or 9% of r²SCAN+rVV10's value.", "zero_point_term_to_add_eV": {"r²SCAN+rVV10": -0.04}}, {"quantity": "saddle's energy from the gas", "definition": "The energy of the saddle less that of the reactants apart. It's negative where the saddle lies below the gas's level.", "eV": {"r²SCAN+rVV10": -0.27, "HSE06-D3(BJ)": -0.13, "rev-vdW-DF2": -0.16, "RPBE": 0.53, "ωB97M-V": -0.2}, "agreement": "The slab's 4 methods with dispersion agree on the sign, and span 0.14 eV, or 52% of r²SCAN+rVV10's value. RPBE, without dispersion, has the opposite sign to r²SCAN+rVV10."}, {"quantity": "reverse barrier, with further reactions", "definition": "The energy of the saddle less that of the path's end. It isn't that of the equation as written, since other bonds have changed too (in the path's end, H109–N115 formed).", "eV": {"r²SCAN+rVV10": 1.44, "HSE06-D3(BJ)": 1.45, "rev-vdW-DF2": 1.42, "RPBE": 1.15, "ωB97M-V": 1.6}, "agreement": "The slab's 4 methods with dispersion span 0.18 eV, or 13% of r²SCAN+rVV10's value.", "zero_point_term_to_add_eV": {"r²SCAN+rVV10": -0.14}}, {"quantity": "adsorption energy", "definition": "The energy of the adsorbed complex less that of the reactants apart. It's negative where the gas binds, before it reacts. Only places near the reacting sites were searched.", "eV": {"r²SCAN+rVV10": -1.04, "HSE06-D3(BJ)": -0.98, "rev-vdW-DF2": -0.94, "RPBE": 0.01, "ωB97M-V": -0.99}, "agreement": "The slab's 4 methods with dispersion agree on the sign, and span 0.10 eV, or 10% of r²SCAN+rVV10's value."}, {"quantity": "reaction energy, with further reactions", "definition": "The energy of the products apart less that of the reactants apart. It's negative where the step releases energy. The surface after was relaxed from this path's end, and may not be in its lowest form. It isn't that of the equation as written, since other bonds have changed too (in the surface after the step, H109–N115 formed).", "eV": {"r²SCAN+rVV10": -1.97, "HSE06-D3(BJ)": -1.81, "rev-vdW-DF2": -1.78, "RPBE": -1.76, "ωB97M-V": -2.07}, "agreement": "The slab's 4 methods with dispersion agree on the sign, and span 0.29 eV, or 15% of r²SCAN+rVV10's value. RPBE, without dispersion, has the same sign as r²SCAN+rVV10."}, {"quantity": "reaction energy to the lowest product found", "definition": "The same equation's energy, to the lowest product of a separate search over sites and conformers, which a learned potential proposed and DFT relaxed. No path to that product was calculated. This case's series take this value. Its route or site, before it relaxed: at the grafted Hf, with the acid's other oxygen binding. In it Hf112 is bonded to O98, N127, N139, O152, O151, O104 and C150; O151 is bonded to C150 and Hf112; O152 is bonded to C150 and Hf112.", "eV": {"r²SCAN+rVV10": -1.24, "HSE06-D3(BJ)": -1.19, "rev-vdW-DF2": -1.16, "RPBE": -1.48, "ωB97M-V": -1.26}, "agreement": "The slab's 4 methods with dispersion agree on the sign, and span 0.10 eV, or 8% of r²SCAN+rVV10's value. RPBE, without dispersion, has the same sign as r²SCAN+rVV10."}, {"quantity": "reaction energy before anything leaves, with further reactions", "definition": "The energy of the path's end less that of the reactants apart. It isn't that of the equation as written, since other bonds have changed too (in the path's end, H109–N115 formed).", "eV": {"r²SCAN+rVV10": -1.71, "HSE06-D3(BJ)": -1.59, "rev-vdW-DF2": -1.58, "RPBE": -0.62, "ωB97M-V": -1.8}, "agreement": "The slab's 4 methods with dispersion agree on the sign, and span 0.22 eV, or 13% of r²SCAN+rVV10's value. RPBE, without dispersion, has the same sign as r²SCAN+rVV10."}, {"quantity": "desorption energy of what leaves, with further reactions", "definition": "The energy of the products apart less that of the path's end. It includes the surface's relaxation afterwards, and no barrier to it was searched for. It isn't that of the equation as written, since other bonds have changed too (in the surface after the step, H109–N115 formed; in the path's end, H109–N115 formed).", "eV": {"r²SCAN+rVV10": -0.25, "HSE06-D3(BJ)": -0.22, "rev-vdW-DF2": -0.2, "RPBE": -1.13, "ωB97M-V": -0.27}, "agreement": "The slab's 4 methods with dispersion agree on the sign, and span 0.07 eV, or 28% of r²SCAN+rVV10's value. RPBE, without dispersion, has the same sign as r²SCAN+rVV10."}], "notes": ["In the potential, 4 of the 64 paths that were found reached the product with no saddle.", "No rate is given, since the barrier or the vibrations that were calculated don't support one."], "states": {"about": "All of these are r²SCAN+rVV10's, unless a key names another method. An atom's number is its place in the cell, and a bonded neighbour is any atom within about 1.3 times the sum of the covalent radii, which at a saddle can be a mere contact. Energies count from the surface before the step, with any arriving gas far away. An imaginary wavenumber is from DFT's curvature along a direction that the optimiser's model gave, so its size is a lower limit. Stiff vibrations are the harmonic ones above 1300 cm⁻¹, of the atoms around the reacting bonds alone. A slab's gap and edges are those of the whole thin slab at its k-points, surface states and underside included, so they aren't the material's own. Where a molecule has no bound empty level, its LUMO is a state of its box. The dipole is the whole cell's, and is positive where its positive end is on top.", "in_order": [{"state": "the surface before the step", "is": "a minimum", "lengths_Å": {"Hf112–N139": 2.04}, "bonded_neighbours_Å": {"Hf112": "O98 1.99, O104 2.53, N127 2.03, N139 2.04, N115 2.11", "N139": "C140 1.45, C138 1.45, Hf112 2.04"}, "bader_charges_e": {"Hf112": 2.52, "N139": -1.27}, "gap_eV": {"r²SCAN+rVV10": 3.57, "HSE06-D3(BJ)": 4.36}, "band_edges_from_the_vacuum_eV": {"r²SCAN+rVV10": {"highest_filled": -4.76, "lowest_empty": -1.2}, "HSE06-D3(BJ)": {"highest_filled": -5.38, "lowest_empty": -1.02}}, "dipole_e_Å": 0.29}, {"state": "the arriving gas", "is": "a molecule of C₂H₄O₂", "lengths_Å": {"O152–H156": 0.97}, "stiff_vibrations_per_cm": [1342, 1802, 3041, 3735], "bonded_neighbours_Å": {"O151": "C150 1.20", "O152": "H156 0.97, C150 1.36", "H156": "O152 0.97"}, "bader_charges_e": {"O151": -1.23, "O152": -1.15, "H156": 0.59}, "homo_lumo_gap_eV": {"r²SCAN+rVV10": 6.05, "HSE06-D3(BJ)": 7.23}}, {"state": "the adsorbed complex", "is": "a minimum off the path, the lowest that was found with the gas whole, which may lie at another site", "energy_eV": -1.04, "lengths_Å": {"O152–H156": 0.99, "O151–H108": 1.58, "H156–O106": 1.7}, "bonded_neighbours_Å": {"O106": "H110 0.97, Si83 1.64", "H108": "O104 1.00", "O151": "C150 1.23", "O152": "H156 0.99, C150 1.31", "H156": "O152 0.99"}, "bader_charges_e": {"O106": -1.46, "H108": 0.67, "O151": -1.26, "O152": -1.21, "H156": 0.65, "sum over the atoms from the gas": 0.02}, "gap_eV": {"r²SCAN+rVV10": 3.1, "HSE06-D3(BJ)": 4.16}, "dipole_e_Å": 0.38}, {"state": "the path's start", "is": "a minimum", "energy_eV": -0.29, "lengths_Å": {"H156–N139": 1.84, "Hf112–O151": 4.1, "O152–H156": 1.0, "Hf112–N139": 2.09}}, {"state": "the saddle", "is": "a saddle", "energy_eV": -0.27, "lengths_Å": {"H156–N139": 1.73, "Hf112–O151": 3.37, "O152–H156": 1.02, "Hf112–N139": 2.11}, "angles_deg": {"O152–H156–N139": 167, "Hf112–N139–H156": 98, "N139–Hf112–O151": 66}, "imaginary_wavenumber_per_cm": 42, "bonded_neighbours_Å": {"Hf112": "O98 1.98, O104 2.54, N127 2.01, N139 2.11, N115 2.14", "N139": "C140 1.46, C138 1.48, Hf112 2.11", "O151": "C150 1.22", "O152": "H156 1.02, C150 1.33", "H156": "O152 1.02"}, "bader_charges_e": {"Hf112": 2.54, "N139": -1.27, "O151": -1.25, "O152": -1.21, "H156": 0.6}, "gap_eV": {"r²SCAN+rVV10": 4.03, "HSE06-D3(BJ)": 4.84}, "dipole_e_Å": 0.47}, {"state": "the path's end", "is": "a minimum", "energy_eV": -1.71, "lengths_Å": {"H156–N139": 1.03, "Hf112–O151": 2.09, "O152–H156": 2.07, "Hf112–N139": 2.34}, "bonded_neighbours_Å": {"Hf112": "O98 1.99, O151 2.09, O104 2.52, N127 1.99, N115 2.29, N139 2.34", "N139": "H156 1.03, C140 1.48, C138 1.49, Hf112 2.34", "O151": "C150 1.31, Hf112 2.09", "O152": "C150 1.22", "H156": "N139 1.03"}, "bader_charges_e": {"Hf112": 2.61, "N139": -1.13, "O151": -1.3, "O152": -1.25, "H156": 0.42}, "gap_eV": {"r²SCAN+rVV10": 3.96, "HSE06-D3(BJ)": 4.99}, "dipole_e_Å": 0.51, "other_bonds_since_the_reactants": "H109–N115 formed, and O105–H109 parted"}, {"state": "the surface after the step", "is": "a minimum", "lengths_Å": {"Hf112–O151": 2.22}, "stiff_vibrations_per_cm": [1395, 1442, 1562, 2966, 3434, 3731], "bonded_neighbours_Å": {"Hf112": "O98 2.01, O105 2.08, O151 2.22, O152 2.36, O104 2.69, N127 2.02, N115 2.41, C150 2.66", "O151": "C150 1.28, Hf112 2.22", "O152": "C150 1.26, Hf112 2.36"}, "bader_charges_e": {"Hf112": 2.65, "O151": -1.27, "O152": -1.26}, "gap_eV": {"r²SCAN+rVV10": 3.79, "HSE06-D3(BJ)": 4.59}, "band_edges_from_the_vacuum_eV": {"r²SCAN+rVV10": {"highest_filled": -4.82, "lowest_empty": -1.03}, "HSE06-D3(BJ)": {"highest_filled": -5.43, "lowest_empty": -0.84}}, "dipole_e_Å": 0.51, "other_bonds_since_the_reactants": "O105–Hf112, H109–N115 and Hf112–O152 formed, and O105–H109 parted"}, {"state": "the leaving gas", "is": "a molecule of C₃H₉N", "lengths_Å": {"H156–N139": 1.01}, "bonded_neighbours_Å": {"N139": "H156 1.01, C140 1.45, C138 1.45", "H156": "N139 1.01"}, "bader_charges_e": {"N139": -1.03, "H156": 0.33}, "homo_lumo_gap_eV": {"r²SCAN+rVV10": 5.15, "HSE06-D3(BJ)": 5.6}}]}, "structures": {"about": "Positions in Å of the reacting groups and the atoms that hold them, with the vacuum along +z. The slab is periodic in its plane, so two bonded atoms may be printed a cell apart. The minima and saddles are r²SCAN+rVV10's.", "the path's start": "O98 1.59 11.29 13.83; O104 4.57 11.71 14.18; Hf112 2.45 11.64 15.59; N115 2.69 13.71 15.93; N127 0.82 11.35 16.72; C137 2.37 8.44 15.72; C138 3.50 8.89 16.64; N139 3.76 10.34 16.57; C140 5.17 10.62 16.82; H141 2.22 7.36 15.80; H142 2.61 8.67 14.69; H143 1.42 8.92 15.97; H144 4.41 8.36 16.33; H145 3.30 8.59 17.67; H146 5.82 10.11 16.09; H147 5.49 10.25 17.81; H148 5.37 11.69 16.80; C149 3.95 12.12 21.21; C150 3.97 11.98 19.72; O151 4.49 12.78 18.96; O152 3.36 10.87 19.31; H153 2.92 12.10 21.56; H154 4.44 13.04 21.51; H155 4.45 11.26 21.66; H156 3.40 10.82 18.31", "the saddle": "O98 1.60 11.27 13.87; O104 4.58 11.74 14.19; Hf112 2.48 11.64 15.61; N115 2.59 13.77 15.85; N127 0.85 11.34 16.75; C137 2.18 8.37 15.64; C138 3.36 8.74 16.52; N139 3.72 10.17 16.48; C140 5.16 10.33 16.68; H141 1.98 7.30 15.69; H142 2.42 8.61 14.60; H143 1.27 8.90 15.91; H144 4.22 8.16 16.19; H145 3.16 8.44 17.56; H146 5.73 9.80 15.89; H147 5.48 9.89 17.63; H148 5.44 11.38 16.70; C149 4.10 12.43 20.68; C150 3.95 12.00 19.26; O151 4.21 12.70 18.30; O152 3.49 10.76 19.14; H153 3.14 12.38 21.18; H154 4.50 13.44 20.73; H155 4.77 11.74 21.21; H156 3.44 10.58 18.14", "the path's end": "O98 1.74 11.31 13.90; O104 4.63 11.91 14.28; Hf112 2.50 11.90 15.64; N115 2.67 14.19 15.68; N127 0.75 11.89 16.59; C137 1.06 8.51 15.94; C138 2.54 8.57 15.65; N139 3.20 9.75 16.28; C140 4.66 9.56 16.28; H141 0.65 7.59 15.53; H142 0.53 9.35 15.48; H143 0.86 8.53 17.01; H144 2.74 8.62 14.58; H145 3.03 7.67 16.02; H146 5.01 9.49 15.25; H147 4.92 8.62 16.78; H148 5.15 10.38 16.80; C149 5.08 12.67 19.19; C150 4.09 11.80 18.46; O151 3.77 12.24 17.26; O152 3.64 10.78 18.95; H153 4.66 13.67 19.33; H154 5.98 12.80 18.59; H155 5.34 12.24 20.15; H156 2.94 9.79 17.27"}, "notes_on_the_results": {"doubts": ["The path's start lies 0.75 eV above the adsorbed complex. No path up to it was converged, so a higher saddle may lie there. Or a much easier way may start from that complex.", "What leaves is still bonded at the path's end (Hf112–N139), yet its leaving costs little or nothing. The surface's rearrangement afterwards probably hides that cost, so the desorption energy and the largest rise may be far too low.", "By the path's end, H109–N115 formed, and O105–H109 parted too. The equation doesn't show that, and the energies include it.", "Another proposed path, which might be lower, came to nothing in DFT. The path has a hump, at which no saddle was found.", "At the saddle none of the step's own bonds is clearly forming or breaking: each is either well beyond a bond's length or little changed by the unstable mode, in which O151 moves most. So it's either a very loose saddle or that of another motion on the way, such as a group's turning. Values that rest on it are this path's, and a better path may lie lower."]}, "run_times": ["search for the lowest product with the learned potential PET-MAD and D3(BJ), 2 runs (156 to 161 atoms): 812 to 1,077 s each on 16 vCPUs (AMD EPYC).", "r²SCAN+rVV10 relaxation in our DFT code, with the learned potential PET-MAD choosing the steps, 13 runs (112 to 156 atoms): 32 to 347 s each on 16 vCPUs (AMD EPYC, Intel Xeon).", "r²SCAN+rVV10 single point in our DFT code, with a search for lower electronic states, 16 runs (112 to 156 atoms): 43 to 208 s each on 16 vCPUs (AMD EPYC, AMD EPYC 9755, Intel Xeon).", "r²SCAN+rVV10 relaxation of a molecule in our DFT code, with the learned potential PET-MAD choosing the steps (49 atoms): 60 s on 16 vCPUs (AMD EPYC).", "r²SCAN+rVV10 single point of a molecule in our DFT code, with a search for lower electronic states (49 atoms): 68 s on 16 vCPUs (AMD EPYC).", "search for the step's paths with the learned potential PET-MAD and D3(BJ) (156 atoms): 12,525 s on 16 vCPUs (AMD EPYC).", "r²SCAN+rVV10 relaxation of a molecule in our DFT code, with the learned potential PET-MAD choosing the steps, 3 runs (8 to 13 atoms): 23 to 48 s each on 8 vCPUs (AMD EPYC, Intel Xeon).", "r²SCAN+rVV10 single point of a molecule in our DFT code, with a search for lower electronic states, 3 runs (8 to 13 atoms): 24 to 49 s each on 8 vCPUs (AMD EPYC, Intel Xeon).", "r²SCAN+rVV10 search for saddles and their ends in our DFT code, with the learned potential PET-MAD choosing the steps (156 atoms): 7,402 s on 16 vCPUs (Intel Xeon).", "rev-vdW-DF2 single point in our DFT code, with a search for lower electronic states, 2 runs (143 to 148 atoms): 54 to 72 s each on 16 vCPUs (AMD EPYC).", "RPBE single point in our DFT code, with a search for lower electronic states, 2 runs (143 to 148 atoms): 39 to 79 s each on 16 vCPUs (AMD EPYC, Intel Xeon).", "HSE06-D3(BJ) single point in our DFT code, with a search for lower electronic states (143 atoms): 18 s on one H100.", "ωB97M-V single point in our DFT code, with a search for lower electronic states (143 atoms): 40 s on one H100.", "rev-vdW-DF2 single point of a molecule in our DFT code, with a search for lower electronic states, 2 runs (8 to 13 atoms): 19 to 26 s each on 8 vCPUs (AMD EPYC).", "RPBE single point of a molecule in our DFT code, with a search for lower electronic states, 2 runs (8 to 13 atoms): 10 to 13 s each on 8 vCPUs (AMD EPYC).", "HSE06-D3(BJ) single point of a molecule in our DFT code, with a search for lower electronic states, 2 runs (8 to 13 atoms): 26 to 52 s each on 8 vCPUs (AMD EPYC, Intel Xeon).", "ωB97M-V single point of a molecule in our DFT code, with a search for lower electronic states, 2 runs (8 to 13 atoms): 76 to 116 s each on 8 vCPUs (AMD EPYC, Intel Xeon).", "HSE06-D3(BJ) single point in our DFT code, with a search for lower electronic states (148 atoms): 18 s on one H200.", "ωB97M-V single point in our DFT code, with a search for lower electronic states (148 atoms): 44 s on one H200.", "rev-vdW-DF2 single points on 4 structures in our DFT code, with a search for lower electronic states (156 atoms): 362 s on 16 vCPUs (Intel Xeon).", "RPBE single points on 4 structures in our DFT code, with a search for lower electronic states (156 atoms): 284 s on 16 vCPUs (Intel Xeon 6975P-C).", "HSE06-D3(BJ) single points on 4 structures in our DFT code, with a search for lower electronic states (156 atoms): 74 s on one H100.", "ωB97M-V single points on 4 structures in our DFT code, with a search for lower electronic states (156 atoms): 210 s on one H100.", "r²SCAN+rVV10 force constants by finite differences in our DFT code, 5 runs (143 to 156 atoms): 1,223 to 2,224 s each on 16 vCPUs (AMD EPYC, Intel Xeon).", "r²SCAN+rVV10 force constants by finite differences in our DFT code, 2 runs (8 to 13 atoms): 150 to 203 s each on 8 vCPUs (AMD EPYC, Intel Xeon)."]}